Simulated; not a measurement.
{"formula": "CuAlCl4", "space_group": "P-42c", "property": "point defect", "of": {"defect": "Al on Cu's site"}, "method": {"name": "HSE06 supercell at one k-point, with the atoms held where r²SCAN left them after a search in PBEsol, and corrected for its size", "program": "VASP 6.6.1, with our DFT code for the band gap and the permittivities, and pydefect 0.10.1 for the correction"}, "notes": ["Charges from +2 to 0 were calculated, in a supercell of 48 atoms whose images lie 10.9 Å apart. There, at one mean-value k-point, away from Γ, VASP relaxed twelve defect structures with PBEsol, and then, with r²SCAN, the best at each charge that the defect held. A relaxation stops, often at its first step in the second functional, once it is predicted to gain under 4 meV more in the first or 8 meV in the second, and that gain is counted. One that runs out of steps may have up to 50 meV left. The size correction (after Kumagai and Oba) uses a static permittivity of 4.1 to 5.4 by axis.", "Only the nearest neighbours are listed, so longer bonds may be left out.", "The remaining notes are on the crystal's structure and ground state.", "r²SCAN puts Cu's and Ag's filled d levels too high, so such a compound's gap is typically 1 to 2 eV too narrow, and can close."], "caution": "Some of these results are doubtful; see the notes after them.", "values": {"host_band_gap_eV": 4.49, "stable_charges": [2, 0], "further_charges_may_be_stable": true, "transition_levels": [{"charges": "+2/0", "above_valence_band_eV": 1.59, "below_conduction_band_eV": 2.9}]}, "structure": {"cell": {"a": 5.432, "c": 10.016}, "sites": [["Cu", "2e", 0, 0, 0], ["Al", "2b", 0.5, 0, 0.25], ["Cl", "8n", 0.2329, 0.2711, 0.6278]], "relaxed_in": "r²SCAN", "starting_structure": "a calculated one from the Materials Project"}, "ground_state": {"method": "r²SCAN", "program": "our DFT code", "energy_above_hull_meV_per_atom": 0, "magnetic_order": "none"}, "notes_on_the_results": {"notes": ["VASP then ran HSE06 on three of the defect's structures and on the perfect cell, with the atoms held. Those are the states that were stable in r²SCAN or might become so, and the hybrid hasn't tested any other charge. The valence-band top is the perfect cell's highest level, moved by r²SCAN's step from its k-point to the true top, and the gap of 4.5 eV is HSE06's by our DFT code.", "As the Fermi level rises through the gap, the defect's charge goes from +2 to 0. (+2/0) lies 1.59 eV above the valence-band top and 2.90 eV below the conduction-band bottom. It takes more than one electron at once, but there the charge +1 lies 0.09 eV higher, so near that a negative U isn't shown. No negative state was found to be stable in the gap.", "Counting from the valence-band top, the study from r²SCAN's energies, in the same gap, has (+2/+1) at 1.69 eV; (+1/0) at 1.72 eV.", "At a charge of +2, it has 4 Cl at 2.17 Å, where Cu had 4 Cl at 2.33 Å. At a charge of 0, it has 4 Cl at 2.69 to 3.25 Å and 1 Al at 3.24 Å, where Cu had 4 Cl at 2.33 Å, and lies 1.3 Å off the site.", "No run was made at a negative charge, since the search stops where PBEsol shows no level of the defect's own for more electrons, so such a state isn't ruled out.", "HSE06 often makes so wide a gap too narrow, by a few tenths of an eV or, in the widest, by over 2 eV, so levels may lie further from one edge or both than is given, and one just inside the true gap may be missed."], "on_the_method": {"known_error": "This sort of defect wasn't checked systematically, but donors' levels deeper than 0.1 eV were 0.3 eV from measured ones on average, and anion vacancies' 0.5 eV."}}, "run_times": {"this_property": ["Our DFT code, r²SCAN single point (12 atoms, 36 k-points): 6 s on 4 vCPUs (Intel Xeon 6975P-C).", "Our DFT code, HSE06 single point with band energies (12 atoms, 18 k-points, bands at 1 k-point): 29 s on 16 vCPUs (AMD EPYC).", "Our DFT code, r²SCAN single point with band energies (12 atoms, 64 k-points, bands at 4 k-points): 13 s on 4 vCPUs (AMD EPYC).", "Our DFT code, r²SCAN DFPT Γ-point phonons, permittivity and Born charges with their ground state (12 atoms, 36 k-points, further k-points of its own for the field's response): 62 s on 4 vCPUs (Intel Xeon 6975P-C).", "pydefect, finite-size charge corrections, 11 runs: 2 to 4 s each on 4 vCPUs, summing to 36 s.", "Its runs, timed or not, include those on the perfect crystal, and the semilocal search for the defect's structures."]}}